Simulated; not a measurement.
{"formula": "TmFeO3", "space_group": "P6_3cm", "property": "Bader charges", "method": {"name": "r²SCAN+U (U = 2.5 eV on Fe), with Bader's analysis of the density", "program": "our DFT code", "known_error": "In our tests on ten compounds of lanthanides with 4f in the core, our DFT code's charge on the lanthanide was 0.03 to 0.08 e higher than VASP's, and no other element's differed by more."}, "notes": ["Sites are numbered by element in the order of the structure's list, and are given only where an element's atoms differ by 0.05 e or more.", "A Bader charge is not an oxidation state: in a salt it's usually smaller, and in an alloy it also counts how the atoms share the space.", "Our own script averages the atoms' charges, and gives any maximum of the density on a bond between two like atoms of a non-metal or metalloid to those atoms.", "The remaining notes are on the crystal's structure and ground state.", "Tm is calculated as trivalent, with its 4f electrons held in the core, so their moment and levels are left out. Its PAW file is pslibrary's, regenerated with an added f projector that was set by agreement with VASP.", "Tm's empty 4f level may really lie below the conduction band, and narrow the gap.", "In our tests on oxides, the gap in r²SCAN with a U missed measured ones by 0.5 eV on average, and was about as often too wide as too narrow.", "r²SCAN+U can choose the wrong magnetic order, or give one to a crystal that really has none."], "caution": "The crystal's structure or ground state is in some doubt; see the notes after the results.", "values": {"mean_charges_e": {"Tm": 2.21, "Fe": 1.87, "O": -1.36}, "charges_of_unlike_sites_e": {"O1": -1.32, "O2": -1.31, "O3": -1.38, "O4": -1.38}, "mean_basin_volumes_Å3": {"Tm": 11.8, "Fe": 8.9, "O": 13.2}}, "structure": {"cell": {"a": 5.985, "c": 11.676}, "sites": [["Tm", "2a", 0, 0, 0], ["Tm", "4b", "1/3", "2/3", 0.0437], ["Fe", "6c", 0.3339, 0, 0.2756], ["O", "2a", 0, 0, 0.2999], ["O", "4b", "1/3", "2/3", 0.2552], ["O", "6c", 0.3049, 0, 0.1101], ["O", "6c", 0.3615, 0, 0.4398]], "relaxed_in": "r²SCAN+U (U = 2.5 eV on Fe)", "starting_structure": "a calculated one from the Materials Project"}, "ground_state": {"method": "r²SCAN+U", "program": "our DFT code", "energy_above_hull_meV_per_atom": 5, "magnetic_order_without_4f_moments": "antiferromagnetic", "kind_of_order_is_decided_in_this_method": false}, "notes_on_the_results": {"notes": ["The remaining notes are on the crystal's structure and ground state.", "The crystal lies 5 meV per atom above another structure of this formula, a measured one (COD 2107088) in space group Pnma.", "The magnetic order is undecided, since the lowest states are too close to rank with confidence.", "In rougher runs, whose k-points may differ, another magnetic order lies only 0.1 meV per Fe above the one that is given, and has a gap in r²SCAN+U that is about 0.4 eV narrower.", "A non-collinear magnetic order, of which none was calculated, is likely to be lower.", "In its magnetic order, a distortion shifts atoms by up to 0.02 Å, which is averaged out in the structure that is given."]}, "run_times": {"this_property": ["Our DFT code, r²SCAN+U single point with Bader charges (60 atoms, 60 k-points, spin-polarised): 6.1 min on 16 vCPUs (Intel Xeon)."]}}